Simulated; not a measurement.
{"formula": "Sc4CoZn", "space_group": "F-43m", "property": "magnetic moments under pressure", "method": {"name": "r²SCAN, from cells of slightly less and more volume with the shape and atoms relaxed, at 0 K", "program": "dft", "known_error": "In our tests of r²SCAN on three strongly magnetic metals, the net moment's fall with pressure was within 12% of the measured one in two of them, but three times too small in YFe₂, and in 29 crystals whose d ln m/d ln V was 1 or more, another meta-GGA found no magnetic order in half, and typically differed by a factor of two in the rest."}, "notes": ["The remaining notes are on the crystal's structure and ground state.", "r²SCAN puts the magnetic metals Cr, Fe and Co too low in energy beside many of their compounds, so one that has been made can seem unstable, most of all where that element is among its competing phases."], "caution": "The crystal's structure or ground state is in some doubt; see the notes after the results.", "structure": {"cell": {"a": 12.304}, "sites": [["Sc", "16e", 0.1014, 0.1014, 0.1014], ["Sc", "24f", 0.3118, 0, 0], ["Sc", "24g", 0.559, 0.25, 0.25], ["Co", "16e", 0.8919, 0.8919, 0.8919], ["Zn", "16e", 0.3276, 0.3276, 0.3276]], "relaxed_in": "r²SCAN", "starting_structure": "a calculated one from the Alexandria database"}, "values": {"log_moment_slope_with_log_volume": 10.5, "hydrostatic_bulk_modulus_GPa": 75.6}, "ground_state": {"method": "r²SCAN", "program": "dft", "energy_above_hull_meV_per_atom": 28, "magnetic_order": "antiferromagnetic", "kind_of_order_is_decided_in_this_method": false}, "notes_on_the_results": {"notes": ["With 2% less and more volume (steps of 0.02 in ln V), and the shape and atoms relaxed, in the same magnetic order, the pressure changes by +1.57 and −1.45 GPa, which is a bulk modulus of 75.6 GPa.", "The integral of the spin density's size, which is 0.13 μB per atom, changes by −18.39% when squeezed and by +23.69% when stretched, so d ln m/d ln V is 10.52.", "The remaining notes are on the crystal's structure and ground state.", "The magnetic order is undecided, since the lowest states are too close to rank with confidence. DFT often gives a metal weak moments that the real one lacks, so this one's may not be real."]}, "run_times": {"this_property": ["r²SCAN relaxation in a fixed cell, 5 runs (48 atoms, 96 k-points, spin-polarised): from 5.0 min (3 steps) to 23 min (5 steps) on 16 vCPUs, summing to 59 min."]}}